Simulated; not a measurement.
{"formula": "Rb2CrCl5·H2O", "space_group": "Pnma", "property": "effective masses", "method": {"name": "r²SCAN+U without spin–orbit coupling or phonons, as the bare bands' conductivity masses, averaged over each edge's carriers at 300 K", "program": "The DFT code and BoltzTraP2 26.3.1"}, "notes": ["A carrier's mass is the harmonic mean over directions.", "The distance to the next band is the least at one k-point, among the states within 0.1 eV of the edge.", "The moments are held in their order, which a real crystal may have lost at 300 K. Another order, even of nearly the same energy, can halve or double a heavy mass.", "These masses can depend strongly on the U, and with the same U two codes differed by a quarter in one of our tests. Real carriers in such a crystal may hop as small polarons, which are left out.", "Coordinates of k are in the reciprocal axes of the conventional cell.", "The remaining notes are on the crystal's structure and ground state.", "In our tests on five chlorides and bromides, the gap in r²SCAN with a U was up to 1.5 eV too narrow.", "r²SCAN+U can choose the wrong magnetic order, or give one to a crystal that really has none."], "caution": "Some of these results are doubtful; see the notes after them.", "values": {"electron_mass_mₑ": 6.1, "electron_masses_by_direction_mₑ": {"along b": 2.6, "along a": 16, "along c": 24}, "electron_density_of_states_mass_mₑ": 5.2, "effective_density_of_conduction_states_at_300_K_per_cm3": 3e+20, "conduction_bottom_at": "Γ", "distance_to_the_next_conduction_band_of_its_spin_eV": 0.0, "hole_mass_mₑ": 8.8, "hole_masses_by_direction_mₑ": {"along c": 5.9, "along a": 6.7, "along b": 46}, "hole_density_of_states_mass_mₑ": 7.9, "effective_density_of_valence_states_at_300_K_per_cm3": 5.6e+20, "valence_top_at": "zone-boundary point k = (0, 0, 0.5)", "distance_to_the_next_valence_band_of_its_spin_eV": 0.0}, "structure": {"cell": {"a": 13.842, "b": 9.562, "c": 7.464}, "sites": [["Rb", "8d", 0.1493, 0.0019, 0.1391], ["Cr", "4c", 0.3963, 0.25, 0.1944], ["O", "4c", 0.0188, 0.25, 0.4561], ["H", "8d", 0.0351, 0.1674, 0.5269], ["Cl", "4c", 0.2585, 0.25, 0.3762], ["Cl", "4c", 0.2989, 0.25, 0.9351], ["Cl", "4c", 0.4925, 0.25, 0.4567], ["Cl", "8d", 0.0973, 0.5025, 0.6888]], "relaxed_in": "r²SCAN+U (U = 1 eV on Cr)", "starting_structure": "a measured one from the Crystallography Open Database"}, "ground_state": {"method": "r²SCAN+U", "program": "dft", "energy_above_hull_meV_per_atom": 0, "magnetic_order": "antiferromagnetic"}, "notes_on_the_results": {"notes": ["HSE06 puts the valence top at Γ, so the holes' masses may differ from these."], "on_the_method": {"known_error": "We have no test on magnets or on bands as narrow as its electrons' and holes', whose masses depend strongly on the functional and the U, and whose real carriers often hop as small polarons."}}, "run_times": {"this_property": ["r²SCAN+U single point with band energies, 7 runs (44 atoms, 54 k-points, spin-polarised): from 1.7 min (bands at 20 k-points) to 8.6 min (bands at 160 k-points) on 16 vCPUs (AMD EPYC), summing to 40 min.", "BoltzTraP2, band interpolation and Boltzmann transport (44 atoms, 44 bands, 161 irreducible k-points): 8 s on 4 vCPUs (AMD EPYC).", "Together these used 11 vCPU-hours."]}}